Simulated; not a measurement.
{"material": "amorphous SiO₂/largely crystalline HfO₂ with an oxide layer of 75% Al and 25% Ag", "family": "dipole layers between amorphous silica and largely crystalline hafnia", "design": {"dopant": "Al", "codopant": "Ag", "share": 25}, "added_cations_1e14_per_cm2": {"Ag": 1.81, "Al": 5.44}, "method": "Learned potentials made this structure. NEP89 quenched the two films, and PET-MAD relaxed them, and then, with every mass set to 25 u, melted the middle of the stack at 5000 K, held it at 3200 K for 4.5 ps, cooled it to 1400 K in 9 ps and then to 100 K, and relaxed it. r²SCAN at 500 eV (PAW, Γ point, dipole correction) then relaxed it for up to 12 steps, towards 0.12 eV/Å. Atoms tagged 0 stayed where the potentials put them, and those tagged 2 moved as one body. The undoped stacks' and crystalline oxides' values were calculated beforehand in the DFT code, with the same PAW files. A threshold shift is the vacuum step of a blank, which is the same stack with a layer of HfO₂, less this stack's.", "check_against_measurements": "This method missed its check: for six elements, differences between mean shifts were 0.32 V off, where 0.25 was allowed and predicting no change gives 0.44. That supports a large change's direction, and not its size. The other quantities are unchecked. No measured shift was compared for Ag. Measured with Al alone, in other stacks: +40 mV for each 10¹⁴/cm² (Suarez-Segovia et al., IEEE Electron Device Letters), and +0.12 V for 0.56 nm of its oxide (Zheng et al., IEEE Transactions on Electron Devices, 2022).", "limits": "There is no silicon channel, gate metal or fixed charge, and the layer was put at the interface by hand. The potentials have no explicit long-range electrostatics. PET-MAD's energies favour large dipoles more than r²SCAN's do, so it probably exaggerates differences between layers. The slab's free faces can set its gap. The melt's height is fixed by an assumed volume for each oxide, which the added thickness mostly repeats.", "note": "This is one small glass. Its step scatters from glass to glass by 0.6 to 1.2 V, depending on the layer, so only the mean of many is a prediction. A state's shares are as the DFT code divides it among the atoms, and another division would give other shares.", "zero_of_the_shifts": "The blank only adds HfO₂ to HfO₂, which should shift nothing, yet its vacuum step lies 0.26 ± 0.05 V from that of the stack with no layer, for an unknown cause. So the zero of these shifts is unsure by about that much, and those from the blank were mostly more negative than the measured ones.", "threshold_shift_of_all_cells_V": {"mean": -0.353, "standard_error": 0.078, "cells": 125, "mean_from_the_stack_with_no_layer": -0.095}, "r2SCAN": {"vacuum_step_hafnia_less_silica_eV": -1.329, "slab_gap_eV": 3.592, "highest_filled_state_shares": {"Si": 0.01, "O": 0.38, "Hf": 0.02, "Al": 0.0, "Ag": 0.58}, "lowest_empty_state_shares": {"Si": 0.04, "O": 0.48, "Hf": 0.07, "Al": 0.06, "Ag": 0.35}, "threshold_shift_V": -0.276, "largest_force_left_eV_per_angstrom": 0.068, "dopants": {"Ag": {"effective_coordination_number": 2.28, "oxygen_bond_angstrom": 2.189, "share_of_its_oxygens_on_Si": 0.4, "share_of_its_oxygens_on_Hf": 0.6}, "Al": {"effective_coordination_number": 4.07, "oxygen_bond_angstrom": 1.777, "share_of_its_oxygens_on_Si": 0.4, "share_of_its_oxygens_on_Hf": 0.65}}, "Si_O_Si_bridges": 42, "oxygens_on_one_Si": 12, "O_O_bonds": 0}, "structure_from_the_learned_potentials": {"cell_angstrom": [10.5, 10.5, 29.0], "elements": "Si Si O O Si O O Si O Si Si Si O O O O Si Si O O O O Si O O O O O Si O Si O O O O O Si O Si O Si O O O O O O O O O Si O Si Si Si Si O Si O O O O O Si Si O O O O O O Si O Hf O Hf O O O O O O O O O Hf O Hf Hf O O O O O O Hf Hf O Hf Hf O O O O O O Hf Hf O Hf Hf Hf O O Hf O Hf O O Hf O Hf O O Hf Hf O Hf O O O O O O Hf O O O O Hf O Hf O O Al Ag O Al Ag O O O O Al Al Al O O O Al O O", "tags": "011000010001101000101101010110100101011010111000000101110001111011010101222121111121211212211212111121122221112122212222222212112221112211221111111111111111111111", "positions_angstrom": [[4.136, 7.156, 6.545], [7.319, 0.297, 11.269], [7.43, 1.738, 10.508], [8.192, 3.64, 8.864], [0.783, 10.255, 6.197], [3.46, 0.611, 9.23], [5.888, 6.121, 8.764], [2.796, 6.52, 11.0], [10.328, 5.417, 8.142], [1.398, 2.364, 6.691], [1.23, 7.497, 6.116], [6.294, 7.036, 14.293], [7.785, 9.389, 10.58], [1.045, 3.868, 6.267], [2.434, 2.831, 10.058], [9.166, 0.664, 9.062], [3.33, 0.616, 7.622], [4.938, 7.411, 9.161], [7.508, 8.133, 13.984], [4.761, 0.127, 7.083], [2.379, 3.219, 15.816], [6.547, 5.742, 13.324], [5.347, 4.935, 7.742], [3.252, 1.011, 11.847], [4.253, 4.158, 8.651], [6.395, 6.804, 15.901], [7.31, 9.97, 7.298], [1.426, 6.604, 10.097], [8.625, 8.005, 10.861], [4.71, 5.647, 6.426], [8.298, 3.098, 10.387], [0.608, 2.029, 8.072], [0.932, 1.259, 5.562], [1.037, 0.689, 10.34], [3.703, 7.352, 8.104], [3.355, 5.006, 11.017], [5.804, 9.42, 7.367], [4.868, 2.817, 10.923], [7.832, 5.582, 12.302], [8.168, 1.87, 6.917], [10.434, 1.576, 9.472], [9.794, 10.191, 6.794], [8.211, 0.444, 12.597], [5.725, 0.286, 11.6], [2.531, 6.928, 12.549], [0.265, 6.257, 5.673], [1.03, 7.616, 7.746], [5.348, 8.243, 6.299], [2.071, 10.156, 7.216], [5.714, 8.797, 8.87], [7.937, 3.423, 7.29], [9.894, 2.704, 10.49], [8.584, 0.428, 7.541], [2.574, 1.258, 10.405], [3.782, 3.742, 10.142], [3.178, 7.319, 13.989], [6.418, 3.913, 7.113], [10.377, 4.962, 6.58], [2.784, 7.264, 5.689], [4.115, 7.398, 10.555], [9.571, 8.18, 12.159], [7.853, 4.16, 11.505], [9.184, 1.12, 15.18], [0.256, 6.779, 8.911], [4.815, 1.571, 12.005], [7.631, 6.755, 11.155], [2.973, 2.084, 6.992], [9.519, 7.608, 9.534], [0.846, 8.879, 5.346], [2.408, 8.63, 14.505], [8.918, 4.305, 6.335], [2.416, 1.687, 16.307], [3.488, 0.279, 23.59], [10.108, 7.276, 22.126], [5.974, 2.027, 21.826], [4.029, 5.573, 19.463], [5.971, 5.526, 21.833], [6.034, 5.554, 18.756], [6.512, 0.135, 15.264], [4.839, 2.332, 17.924], [9.83, 3.828, 15.701], [1.131, 8.704, 16.885], [0.722, 9.025, 21.834], [7.38, 0.387, 19.382], [0.72, 5.527, 21.839], [7.999, 5.585, 19.557], [3.844, 8.381, 17.627], [2.195, 2.027, 23.218], [8.254, 10.211, 14.388], [8.736, 3.776, 23.595], [8.697, 2.032, 21.63], [3.629, 5.384, 17.484], [9.945, 0.281, 19.983], [3.45, 2.034, 21.634], [4.361, 0.339, 19.938], [10.107, 3.777, 22.123], [3.519, 2.21, 19.431], [0.74, 5.73, 17.419], [0.513, 0.034, 18.037], [8.614, 1.934, 19.5], [5.972, 9.026, 21.831], [2.198, 1.584, 17.955], [7.438, 3.55, 19.293], [3.448, 9.025, 21.637], [3.486, 3.776, 23.592], [8.694, 5.526, 21.638], [2.194, 5.525, 23.223], [3.548, 9.044, 19.52], [4.764, 3.738, 20.049], [8.434, 9.239, 19.434], [2.193, 9.025, 23.221], [2.355, 7.147, 17.145], [8.736, 0.279, 23.585], [8.735, 7.276, 23.596], [7.442, 9.025, 23.219], [9.716, 1.822, 17.839], [10.11, 0.277, 22.118], [6.295, 3.775, 23.644], [3.445, 5.526, 21.636], [7.444, 2.027, 23.215], [3.485, 7.276, 23.591], [4.86, 0.277, 22.12], [6.297, 0.278, 23.644], [1.045, 3.775, 23.65], [0.793, 5.387, 19.412], [7.442, 5.525, 23.221], [5.206, 2.102, 13.455], [5.51, 1.886, 15.383], [1.047, 0.278, 23.644], [1.045, 7.279, 23.654], [6.294, 7.277, 23.647], [2.308, 4.072, 19.54], [3.788, 1.014, 15.774], [9.827, 6.883, 19.948], [4.857, 3.776, 22.119], [8.696, 9.023, 21.636], [2.285, 6.877, 19.214], [8.45, 5.365, 17.594], [0.722, 2.028, 21.831], [4.857, 7.274, 22.12], [9.338, 9.501, 17.758], [6.098, 3.805, 17.71], [4.708, 7.378, 20.098], [9.882, 4.012, 19.964], [3.478, 4.565, 15.924], [0.463, 9.84, 12.082], [2.885, 6.156, 15.167], [7.81, 6.932, 16.918], [5.309, 9.317, 16.442], [1.772, 9.744, 19.307], [9.141, 5.842, 13.183], [5.111, 3.924, 15.786], [7.6, 7.579, 18.587], [9.048, 2.434, 16.264], [9.834, 5.336, 16.406], [1.07, 9.424, 15.286], [10.052, 9.042, 14.474], [4.786, 7.564, 13.947], [9.186, 6.851, 15.705], [9.255, 7.453, 13.905], [7.258, 2.64, 16.524], [1.229, 0.595, 15.916]]}, "structure_after_r2SCAN": {"cell_angstrom": [10.5, 10.5, 29.0], "elements": "Si Si O O Si O O Si O Si Si Si O O O O Si Si O O O O Si O O O O O Si O Si O O O O O Si O Si O Si O O O O O O O O O Si O Si Si Si Si O Si O O O O O Si Si O O O O O O Si O Hf O Hf O O O O O O O O O Hf O Hf Hf O O O O O O Hf Hf O Hf Hf O O O O O O Hf Hf O Hf Hf Hf O O Hf O Hf O O Hf O Hf O O Hf Hf O Hf O O O O O O Hf O O O O Hf O Hf O O Al Ag O Al Ag O O O O Al Al Al O O O Al O O", "tags": "011000010001101000101101010110100101011010111000000101110001111011010101222121111121211212211212111121122221112122212222222212112221112211221111111111111111111111", "positions_angstrom": [[4.136, 7.156, 6.545], [7.281, 0.281, 11.225], [7.402, 1.726, 10.473], [8.192, 3.64, 8.864], [0.783, 10.255, 6.197], [3.46, 0.611, 9.23], [5.888, 6.121, 8.764], [2.781, 6.514, 10.98], [10.328, 5.417, 8.142], [1.398, 2.364, 6.691], [1.23, 7.497, 6.116], [6.184, 7.04, 14.211], [7.765, 9.387, 10.522], [1.045, 3.868, 6.267], [2.424, 2.835, 10.039], [9.166, 0.664, 9.062], [3.33, 0.616, 7.622], [4.938, 7.411, 9.161], [7.388, 8.142, 13.904], [4.761, 0.127, 7.083], [2.184, 3.267, 15.721], [6.439, 5.754, 13.233], [5.347, 4.935, 7.742], [3.224, 1.008, 11.837], [4.253, 4.158, 8.651], [6.282, 6.785, 15.812], [7.31, 9.97, 7.298], [1.42, 6.587, 10.078], [8.59, 7.998, 10.813], [4.71, 5.647, 6.426], [8.275, 3.086, 10.382], [0.608, 2.029, 8.072], [0.932, 1.259, 5.562], [1.026, 0.698, 10.328], [3.703, 7.352, 8.104], [3.353, 5.007, 11.014], [5.804, 9.42, 7.367], [4.851, 2.811, 10.922], [7.751, 5.588, 12.247], [8.168, 1.87, 6.917], [10.426, 1.584, 9.469], [9.794, 10.191, 6.794], [8.146, 0.417, 12.569], [5.683, 0.262, 11.529], [2.452, 6.932, 12.506], [0.265, 6.257, 5.673], [1.03, 7.616, 7.746], [5.348, 8.243, 6.299], [2.071, 10.156, 7.216], [5.714, 8.797, 8.87], [7.937, 3.423, 7.29], [9.871, 2.697, 10.497], [8.584, 0.428, 7.541], [2.56, 1.264, 10.393], [3.775, 3.742, 10.139], [3.074, 7.357, 13.935], [6.418, 3.913, 7.113], [10.377, 4.962, 6.58], [2.784, 7.264, 5.689], [4.1, 7.396, 10.547], [9.521, 8.169, 12.114], [7.802, 4.153, 11.48], [9.01, 1.142, 15.153], [0.256, 6.779, 8.911], [4.79, 1.547, 11.979], [7.577, 6.756, 11.088], [2.973, 2.084, 6.992], [9.509, 7.607, 9.506], [0.846, 8.879, 5.346], [2.295, 8.667, 14.435], [8.918, 4.305, 6.335], [2.224, 1.736, 16.208], [3.243, 0.317, 23.495], [9.863, 7.315, 22.032], [5.729, 2.066, 21.732], [3.831, 5.613, 19.38], [5.727, 5.564, 21.739], [5.855, 5.593, 18.7], [6.375, 0.118, 15.272], [4.635, 2.361, 17.811], [9.622, 3.85, 15.602], [0.973, 8.734, 16.792], [0.478, 9.063, 21.739], [7.183, 0.386, 19.268], [0.476, 5.566, 21.745], [7.809, 5.594, 19.47], [3.65, 8.4, 17.542], [1.95, 2.066, 23.124], [8.116, 10.217, 14.379], [8.492, 3.814, 23.5], [8.452, 2.07, 21.536], [3.478, 5.389, 17.401], [9.736, 0.312, 19.884], [3.205, 2.072, 21.54], [4.148, 0.379, 19.846], [9.863, 3.815, 22.029], [3.313, 2.243, 19.324], [0.577, 5.744, 17.314], [0.313, 0.071, 17.927], [8.384, 1.945, 19.404], [5.728, 9.064, 21.736], [1.996, 1.64, 17.854], [7.238, 3.574, 19.184], [3.204, 9.063, 21.543], [3.241, 3.815, 23.498], [8.45, 5.564, 21.543], [1.949, 5.564, 23.128], [3.338, 9.084, 19.431], [4.554, 3.765, 19.944], [8.252, 9.25, 19.329], [1.949, 9.064, 23.127], [2.167, 7.164, 17.046], [8.492, 0.318, 23.49], [8.49, 7.315, 23.502], [7.198, 9.063, 23.124], [9.525, 1.859, 17.766], [9.866, 0.315, 22.023], [6.05, 3.814, 23.55], [3.2, 5.564, 21.542], [7.2, 2.066, 23.12], [3.24, 7.314, 23.497], [4.616, 0.316, 22.025], [6.053, 0.317, 23.55], [0.8, 3.813, 23.556], [0.592, 5.423, 19.319], [7.198, 5.564, 23.127], [5.184, 2.044, 13.436], [5.353, 1.867, 15.386], [0.803, 0.316, 23.55], [0.8, 7.317, 23.559], [6.05, 7.316, 23.552], [2.096, 4.111, 19.448], [3.591, 1.049, 15.688], [9.626, 6.939, 19.866], [4.612, 3.815, 22.024], [8.452, 9.061, 21.542], [2.089, 6.904, 19.111], [8.319, 5.41, 17.525], [0.478, 2.067, 21.736], [4.613, 7.313, 22.026], [9.15, 9.521, 17.645], [5.872, 3.866, 17.623], [4.491, 7.424, 20.007], [9.663, 4.063, 19.876], [3.309, 4.586, 15.83], [0.281, 9.943, 12.068], [2.754, 6.196, 15.1], [7.683, 6.971, 16.834], [5.145, 9.323, 16.407], [1.569, 9.786, 19.194], [9.042, 5.865, 13.141], [4.93, 3.931, 15.679], [7.413, 7.612, 18.484], [8.853, 2.471, 16.206], [9.673, 5.353, 16.306], [0.946, 9.458, 15.202], [9.924, 9.074, 14.413], [4.679, 7.59, 13.884], [9.062, 6.889, 15.631], [9.146, 7.484, 13.839], [7.073, 2.67, 16.491], [1.052, 0.631, 15.813]]}, "run_times": ["melt and quench of 2 cells with the learned potential PET-MAD, 64 runs (162 atoms): 2,179 to 6,500 s each on 4 vCPUs (AMD EPYC, Intel Xeon).", "r²SCAN relaxation, 127 runs (162 atoms): 92 to 948 s each on 16 vCPUs (AMD EPYC, Intel Xeon).", "HSE06 single point, 4 runs (162 atoms): 328 to 1,134 s each on 16 vCPUs (AMD EPYC, Intel Xeon)."]}